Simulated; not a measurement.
{"formula": "DyRu2Si2", "space_group": "I4/mmm", "property": "electron–phonon coupling and superconductivity", "method": {"name": "Harmonic phonons and their coupling to the electrons by linear response in r²SCAN, without spin–orbit coupling, and then the isotropic Eliashberg equations, with an assumed μ* of 0.13, the conventional value (arXiv:cond-mat/9604124), which we take at the phonons' root mean square energy", "program": "our DFT code", "known_error": "In our tests on 39 superconductors it gave 0.3 to 5.5 times the measured transition temperature, and typically 1.3 times, on 20 its λ was typically 1.5 times the value inferred from experiment, and a few metals that hardly superconduct, or don't, got transitions of up to 12 K, but no crystal in those tests has 4f moments."}, "notes": ["The mesh of phonons stands for a supercell 12 Å wide. The electrons' smearing of 0.4 eV, with which the phonons were calculated, can hide a weak charge-density wave. For the sums over the Fermi surface, the phonons and their coupling were interpolated onto a much denser mesh.", "The 4f moments of Dy, which would break the pairs and could remove any transition, are left out.", "A transition temperature of zero means that none was found down to 0.1 K.", "The remaining notes are on the crystal's structure and ground state.", "Dy is calculated as trivalent, with its 4f electrons held in the core, so their moment and levels are left out. Its PAW file is pslibrary's, regenerated with an added f projector that was set by agreement with VASP."], "structure": {"cell": {"a": 4.162, "c": 9.508}, "sites": [["Dy", "2a", 0, 0, 0], ["Ru", "4d", 0, 0.5, 0.25], ["Si", "4e", 0, 0, 0.3675]], "relaxed_in": "r²SCAN", "starting_structure": "a measured one from the Crystallography Open Database"}, "values": {"electron_phonon_coupling_lambda": 0.3, "lambda_by_the_element_that_moves": {"Dy": 0.08, "Ru": 0.14, "Si": 0.08}, "three_lowest_branches_share_of_lambda_percent": 25, "most_strongly_coupled_share_of_the_zone_that_gives_half_of_lambda_percent": 44, "superconducting_temperature_without_4f_moments_K": 0.0, "superconducting_temperature_at_other_mu_star_without_4f_moments_K": {"0.10": 0, "0.16": 0}, "superconducting_temperature_anisotropic_without_4f_moments_K": 0.0, "sommerfeld_coefficient_with_phonon_enhancement_mJ_per_K2_per_mol_of_formula_units": 6.2, "states_of_both_spins_at_fermi_level_per_eV_per_atom": 0.41, "plasma_energy_eV": 4.7, "root_mean_square_fermi_speed_1e6_m_per_s": 0.59, "coupling_weighted_logarithmic_mean_phonon_energy_meV": 20, "coupling_weighted_root_mean_square_phonon_energy_meV": 27, "lambda_times_mean_square_phonon_energy_meV2": 210, "phonon_energy_below_which_half_of_lambda_lies_meV": 17, "highest_phonon_energy_meV": 50}, "ground_state": {"method": "r²SCAN", "program": "our DFT code", "energy_above_hull_meV_per_atom": 0, "magnetic_order_without_4f_moments": "none"}, "notes_on_the_results": {"notes": ["With an eighth of the points on the mesh for the Fermi surface, λ comes out within 1%. The full mesh's density of states is within 3% of the converged one. The phonons' own mesh wasn't refined. At q = (0.5, 0, 0.5) in the reciprocal axes of the cell that is given, where a distortion would double the primitive cell, the phonons are merely interpolated, so an instability there could be missed."]}, "run_times": {"this_property": ["Our DFT code, r²SCAN single point, 2 runs (5 atoms): 5 s (128 k-points) and 5 s (1,152 k-points) on 4 vCPUs (AMD EPYC).", "Our DFT code, r²SCAN relaxation (5 atoms, 512 k-points, 2 steps): 9 s on 4 vCPUs (AMD EPYC).", "Our DFT code, r²SCAN DFPT electron–phonon coupling with its ground state, Boltzmann resistivity and Eliashberg equations (5 atoms, 432 k-points, 16-point q-mesh, 16,000-point fine k- and q-mesh): 39 min on 16 vCPUs (AMD EPYC).", "Together these used 11 vCPU-hours."]}}